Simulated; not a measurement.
{"formula": "InSn3Se6", "space_group": "P2_1/m", "property": "plasma frequency and Fermi velocity", "method": {"name": "r²SCAN+rVV10", "program": "The DFT code and BoltzTraP2 26.3.1", "known_error": "In our tests on 28 metals, its plasma frequencies missed the measured ones by 13% in the median and were mostly too high, most of all in the magnets Fe and FeSn, at 1.7 and 2.6 times the measured."}, "notes": ["BoltzTraP2 interpolated the bands from 288 irreducible k-points. The sums over the Fermi surface are at 300 K, without spin–orbit coupling. The plasma frequency is Drude's, unscreened. All electrons are taken to have one mean free path λ, which isn't calculated. Correlations that make electrons heavier are left out."], "caution": "Some of these results are doubtful; see the notes after them.", "structure": {"cell": {"a": 12.553, "b": 3.832, "c": 12.713, "beta": 118.26}, "sites": [["In", "2e", 0.1877, 0.25, 0.2424], ["Sn", "2e", 0.1512, 0.25, 0.9086], ["Sn", "2e", 0.5063, 0.25, 0.7262], ["Sn", "2e", 0.8622, 0.25, 0.3895], ["Se", "2e", 0.2758, 0.25, 0.574], ["Se", "2e", 0.4415, 0.25, 0.1259], ["Se", "2e", 0.6321, 0.25, 0.6186], ["Se", "2e", 0.7318, 0.25, 0.1504], ["Se", "2e", 0.8605, 0.25, 0.9424], ["Se", "2e", 0.9456, 0.25, 0.7049]], "relaxed_in": "r²SCAN+rVV10", "starting_structure": "a calculated one from the Alexandria database"}, "values": {"plasma_frequency_eV": 1.93, "rms_fermi_velocity_1e5_m_per_s": 5.93, "resistivity_times_mean_free_path_1e-16_ohm_m2": 82.0, "lowest_plasma_frequency_eV": 0.4, "highest_plasma_frequency_eV": 3.21, "resistivity_times_mean_free_path_along_best_axis_1e-16_ohm_m2": 30.3, "resistivity_times_mean_free_path_along_worst_axis_1e-16_ohm_m2": null}, "ground_state": {"method": "r²SCAN+rVV10", "program": "dft", "energy_above_hull_meV_per_atom": 99, "magnetic_order": "none"}, "notes_on_the_results": {"notes": ["The plasma frequency is 3.21 eV along b, 0.79 along c and 0.40 normal to the bc plane, with a root mean square of 1.93. On their own k-mesh, these sums have 0.11 states per eV and atom at the Fermi level.", "The resistivity times λ is 30.3 × 10⁻¹⁶ Ω m² along b, 365 at 2° from c and 1300 at 2° from the normal to the bc plane, with a harmonic mean of 82.0. A product of over 999 isn't given as a value, since it is only rough, and the k-mesh's noise can make it far too low.", "Its free electrons move almost only along one direction. Such a metal often opens a gap by a Peierls distortion, which needs a larger cell or less symmetry than the relaxation allows."]}, "run_times": {"this_property": ["r²SCAN+rVV10 single point with band energies, 5 runs (20 atoms, 90 k-points): from 36 s (bands at 46 k-points) to 60 s (bands at 104 k-points) on 16 vCPUs, summing to 3.6 min.", "BoltzTraP2, band interpolation and Boltzmann transport, 3 runs (20 atoms, 4 bands): from 2 s (46 irreducible k-points) to 3 s (288 irreducible k-points) on 4 vCPUs (AMD EPYC), summing to 7 s.", "Together these used 58 vCPU-minutes."]}}